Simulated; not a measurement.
{"formula": "Cs3Rb2CuSb2", "space_group": "R-3m", "property": "band gap", "method": {"name": "HSE06, without phonons or spin–orbit coupling, but for the values that name the coupling", "program": "dft", "known_error": "In our tests on 80 compounds of Cu or Ag, HSE06 missed the measured gap by 0.35 eV on average, and was usually too narrow."}, "notes": ["The change that spin–orbit coupling makes to the gap is from HSE06 made self-consistent with it.", "Coordinates of k are in the reciprocal axes of the conventional cell."], "structure": {"cell": {"a": 6.281, "c": 29.402}, "sites": [["Cs", "3a", 0, 0, 0], ["Cs", "6c", 0, 0, 0.284], ["Rb", "6c", 0, 0, 0.1402], ["Cu", "3b", 0, 0, 0.5], ["Sb", "6c", 0, 0, 0.4161]], "relaxed_in": "r²SCAN+rVV10", "starting_structure": "a calculated one from the Open Quantum Materials Database"}, "values": {"band_gap_eV": 1.38, "gap_type": "indirect", "valence_top_at": "zone-boundary point k = (0.5, 0, 0.5)", "conduction_bottom_at": "Γ", "least_direct_gap_eV": 1.81, "least_direct_gap_at": "zone-boundary point k = (0.5, 0, 0.5)", "band_gap_with_spin_orbit_eV": 1.36, "least_direct_gap_with_spin_orbit_eV": 1.71}, "ground_state": {"method": "r²SCAN+rVV10", "program": "dft", "energy_above_hull_meV_per_atom": 38, "band_gap_eV": 1.2, "band_gap_with_spin_orbit_eV": 1.18, "magnetic_order": "none"}, "notes_on_the_results": {"notes": ["The remaining notes are on the crystal's structure and ground state.", "The crystal lies 38 meV per atom above another structure of this formula, one from OQMD in space group R-3m too but with its atoms arranged differently."]}, "run_times": {"this_property": ["HSE06 single point with band energies, 2 runs (8 atoms): 6 s (16 k-points, bands at 1 k-point) and 40 s (49 k-points, bands at 3 k-points) on 16 vCPUs (Intel Xeon).", "HSE06+SOC single point with band energies (8 atoms, 16 k-points, bands at 1 k-point): 71 s on 16 vCPUs (Intel Xeon).", "Together these used 31 vCPU-minutes."]}}